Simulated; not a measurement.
{"formula": "YbAl2Si2", "space_group": "P-3m1", "property": "band gap", "method": {"name": "HSE06, without phonons or spin–orbit coupling", "program": "dft", "known_error": "In our tests HSE06 closed several narrow gaps, of up to 0.3 eV, and an optical one of 0.75 eV. A zero can also be false where the real crystal has a lower symmetry."}, "notes": ["The remaining notes are on the crystal's structure and ground state.", "r²SCAN binds trivalent Yb too weakly, by about 0.6 eV for each Yb atom beyond its usual error, and divalent YbCl₂ by 0.4, in our tests against measurement. It also puts Yb's filled 4f levels too high, which narrows the gap of a compound of divalent Yb or closes it."], "caution": "The crystal's structure or ground state is in some doubt; see the notes after the results.", "values": {"band_gap_eV": 0.0, "band_gap_with_spin_orbit_eV": null}, "structure": {"cell": {"a": 4.14, "c": 6.768}, "sites": [["Yb", "1a", 0, 0, 0], ["Al", "2d", "1/3", "2/3", 0.3641], ["Si", "2d", "1/3", "2/3", 0.7431]], "relaxed_in": "r²SCAN", "starting_structure": "a calculated one from the Materials Project"}, "ground_state": {"method": "r²SCAN", "program": "dft", "energy_above_hull_meV_per_atom": 0, "band_gap_eV": 0.0, "band_gap_with_spin_orbit_eV": 0.0, "magnetic_order": "none"}, "notes_on_the_results": {"notes": ["HSE06 with spin–orbit coupling wasn't run, since so plain a metal would have no gap with it either.", "The remaining notes are on the crystal's structure and ground state.", "Spin–orbit coupling takes the ground state's density of states at the Fermi level from 0.39 to 1.83 per eV per atom. So large a change may come from a sharp peak, and is then unreliable."]}, "run_times": {"this_property": ["HSE06 single point with band energies (5 atoms, 196 k-points, bands at 7 k-points): 53 s on 16 vCPUs (AMD EPYC)."]}}